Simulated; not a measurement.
{"molecule": "HfHCl3", "what": "How trichlorohydridohafnium ionises, takes up an electron and breaks into ions, in the gas", "formula": "HCl3Hf", "about": "Each species is calculated as one molecule in vacuum, in its lowest form found. Molecules are chosen to fill series, and some have never been made.", "series": ["The ions of MHCl3, in the gas", "The ions of HfCl3X, in the gas", "The ions of HfHX3, in the gas", "The ions of HfH₄₋ₙClₙ, in the gas", "The ions of HfHClₙ, in the gas", "Ions by the loss of H from MHCl3, in the gas", "Ions by the loss of X from HfCl3X, in the gas", "Ions by the loss of H from HfHX3, in the gas", "Ions by the loss of H from HfH₄₋ₙClₙ, in the gas", "Ions by the loss of H from HfHClₙ, in the gas", "Ions by the loss of Cl from MHCl3, in the gas", "Ions by the loss of Cl from HfCl3X, in the gas", "Ions by the loss of X from HfHX3, in the gas", "Ions by the loss of Cl from HfH₄₋ₙClₙ, in the gas", "Ions by the loss of Cl from HfHClₙ, in the gas"], "method": {"program": "PySCF 2.15.1, with density fitting. Our own code converges most of its orbitals, by direct minimisation, moves the atoms, and does some of its sums in a faster order.", "structures": "Relaxed in ωB97X-D3(BJ) and def2-TZVP (def2-SVP on C and H past 12 atoms), with core potentials beyond Kr, and with diffuse s and p functions for an anion. Differences of its forces gave the harmonic vibrations. Hirshfeld's charges and spins rest on spherical, spin-restricted Hartree–Fock atoms in their ground configurations, with fractional fillings.", "search": "A neutral's shapes, conformers and spins were searched with the learned potential OrbMol-v2, and then with DFT. Each ion was relaxed in its likely spins, first in def2-SVP, from the neutral's structure, from forms that the potential proposed and, with up to 8 atoms, from stretched and bent ones. It's the lowest form that any start reached, even if its bonds changed. Other isomers weren't searched for, and may lie lower.", "energies": "Differences of single points on those structures, with all electrons and scalar relativity (X2C), in x2c-TZVPPall with diffuse s, p and d functions (on H, x2c-TZVPall with a diffuse s). Each electronic state is the lowest found in ωB97X-D3(BJ), and the other methods start from it. Open shells are unrestricted, and so is a singlet where that was found to lower it. The main method is ωB97M-V, whose VV10 term is added after convergence, and B2GP-PLYP is a double hybrid. Each species has the spin that is lowest in ωB97M-V, unless all three other functionals put another lower. PBE0, and r²SCAN more so, tend to spread a hole or an extra electron too widely, which makes such ions too stable. An anion counts only if it holds its electron, in ωB97M-V and at its own structure, since the energy of one that doesn't depends on the basis.", "CCSD(T)": "On BHandHLYP's determinant of the same state, in x2c-QZVPPall with diffuse s to f functions (on H, x2c-TZVPPall with diffuse s and p). The empty orbitals are cut to the natural ones with fillings over about 10⁻⁴, and MP2 adds the rest. The valence is correlated, with the outer core of groups 1 to 12 and the filled d shell of groups 13 and 14. It isn't extrapolated to a complete basis.", "shared_terms": "Every method's value includes the same spin–orbit shift, from two-component X2C with Boettger's screening, in a split-valence basis, with 30% exact and 70% non-collinear Slater exchange, whose spin part is scaled where a transition metal's spin would otherwise change. In tests that scaling itself lowered a state by up to 0.14 eV (2% of an ionisation energy), and which states had it isn't recorded. The shift can also miss much of a degenerate level's lowering, which matters most in small radicals of heavy metals. Adiabatic values and thresholds are for 0 K, with the same unscaled zero-point energies. Vertical ones have none. An affinity is positive where the anion lies below the neutral.", "neutrals_whose_search_was_refined_in_PBE0-D3(BJ)_in_dft": ["HfHCl3", "HfCl3", "HfHCl2"]}, "checks_against_measurements": ["On 24 measured vertical ionisation energies of transition metals' compounds (d⁰ and d¹⁰ halides and oxides, metallocenes and two carbonyls), ωB97M-V is off by a mean of 0.22 eV (2.3%), which passes the limit of 5% that was set beforehand, as do its trends. It had no case like this one, so this counts as unchecked.", "On 23 measured adiabatic ionisation energies of transition metals' compounds (small oxides, carbonyls, Cp compounds and three monofluorides), ωB97M-V is off by a mean of 0.22 eV (2.9%), which passes the limit of 5% that was set beforehand, as do its trends. It had no case like this one, so this counts as unchecked.", "On 36 measured adiabatic electron affinities of transition metals' compounds (mostly oxides and carbonyls, with only two halides), ωB97M-V is off by a mean of 0.20 eV (9.8%), which passes the limit of 12% that was set beforehand, as do its trends. It had no case like this one, so this counts as unchecked.", "On 14 measured vertical detachment energies (two thirds of them of metal halides' closed-shell anions), ωB97M-V is off by a mean of 0.13 eV (2.7%), but that is too few to judge. It gave no value for 1 more. Its mean signed error is -2.0%, and its largest is 0.22 eV. Its differences between related molecules are 17% off, and 5 of the 5 that are clearly not zero have the right sign. The other methods' mean errors are PBE0-D3(BJ) 11.1% on 14, r²SCAN-D4 15.0% on 14, B2GP-PLYP-D3(BJ) 5.4% on 14, CCSD(T) 1.2% on 14.", "On 16 measured thresholds of dissociative ionisation (of halomethanes, three hydrides and three carbonyls), ωB97M-V is off by a mean of 0.25 eV (2.1%), which passes the limit of 3% that was set beforehand, as do its trends. It had no case like this one, so this counts as unchecked.", "Vertical affinities and the other thresholds have no check of their own."], "check_of_the_search": "120 of these molecules, of up to 25 atoms, were drawn at random and calculated again from other starts, with twice the search. Of 63 main-group ones, 59 kept their ionisation energies and adiabatic affinity within 0.05 eV (about 0.5% of an ionisation energy), and in 1 a value changed by over 0.2 eV or only one search found the ion. Of 57 with a transition metal, 54 kept their ionisation energies and adiabatic affinity within 0.05 eV (about 0.5% of an ionisation energy), and in none a value changed by over 0.2 eV or only one search found the ion.", "check_in_a_second_code": "Psi4 1.11 repeated ωB97M-V's single points for 56 small molecules drawn at random, from its own first guess and with no search for the electronic state. Of 99 adiabatic ionisation energies and affinities, 88 agree within 0.02 eV (about 0.2% of an ionisation energy, or 1% of an affinity), and 9 differ by over 0.1 eV. In 8 of those Psi4's total energies are the higher, as they would be if it stopped in a higher state. The median difference is 0.3 meV. ", "ionisation": {"vertical_ionisation_energy": {"eV": {"ωB97M-V": 11.76, "PBE0-D3(BJ)": 11.42, "r²SCAN-D4": 11.23, "B2GP-PLYP-D3(BJ)": 11.49, "CCSD(T)": 11.58}, "agreement": "They agree on its sign, and span 0.53 eV (5% of ωB97M-V's).", "of_which_eV": {"spin–orbit": 0.0}}, "adiabatic_ionisation_energy": {"eV": {"ωB97M-V": 10.73, "PBE0-D3(BJ)": 10.47, "r²SCAN-D4": 10.43, "B2GP-PLYP-D3(BJ)": 10.67, "CCSD(T)": 10.74}, "agreement": "They agree on its sign, and span 0.31 eV (3% of ωB97M-V's).", "of_which_eV": {"zero-point": -0.03, "spin–orbit": 0.01}}, "the_ion's_relaxation_from_the_neutral's_structure_in_ωB97M-V_eV": -1.01, "the_orbital_that_is_emptied_in_ωB97M-V": {"percent_on": {"H 1s": 60, "Hf 5d": 22, "Hf 6s": 8, "Cl 3p": 6, "beyond the free atoms' filled and partly filled shells": 4}, "rms_radius_Å": 1.3, "without_that_electron_it_is_a": "doublet"}}, "attachment": {"vertical_electron_affinity": {"eV": {"ωB97M-V": 0.61, "PBE0-D3(BJ)": 0.6, "r²SCAN-D4": 0.57, "B2GP-PLYP-D3(BJ)": 0.46, "CCSD(T)": 0.48}, "agreement": "They agree on its sign, and span 0.15 eV (25% of ωB97M-V's).", "of_which_eV": {"spin–orbit": 0.08}}, "adiabatic_electron_affinity": {"eV": {"ωB97M-V": 1.0, "PBE0-D3(BJ)": 0.98, "r²SCAN-D4": 0.99, "B2GP-PLYP-D3(BJ)": 0.9, "CCSD(T)": 0.96}, "agreement": "They agree on its sign, and span 0.10 eV (10% of ωB97M-V's).", "of_which_eV": {"zero-point": 0.04, "spin–orbit": -0.01}}, "anion's_vertical_detachment_energy": {"eV": {"ωB97M-V": 1.93, "PBE0-D3(BJ)": 1.93, "r²SCAN-D4": 1.96, "B2GP-PLYP-D3(BJ)": 1.84, "CCSD(T)": 1.85}, "agreement": "They agree on its sign, and span 0.12 eV (6% of ωB97M-V's).", "of_which_eV": {"spin–orbit": 0.02}}, "the_ion's_relaxation_from_the_neutral's_structure_in_ωB97M-V_eV": -0.45, "the_extra_electron's_orbital_in_the_relaxed_anion_in_ωB97M-V": {"percent_on": {"Hf 5d": 69, "Hf 6s": 15, "Cl 3p": 7, "beyond the free atoms' filled and partly filled shells": 9}, "rms_radius_Å": 1.7, "without_that_electron_it_is_a": "singlet"}}, "breaking": {"a_threshold_is": "The least energy that an electron has to bring, for two parts at rest in their lowest forms. An ion can appear later than that, since no barrier or rate of breaking is calculated, and attachment happens only at the molecule's resonances, which aren't calculated either. A negative threshold means that the step gives out energy. To break a bond into neutrals or an ion pair, an electron usually has to excite the molecule first, which can take several eV more than the energy given. Only the breaks that are listed were calculated, and another, such as one within a ligand or the loss of H2 or HX, may need less.", "breaks": [{"parts": [{"species": "HfCl3", "name": "hafnium trichloride", "spins": {"HfCl3": "doublet", "HfCl3⁺": "singlet", "HfCl3⁻": "singlet"}, "in_ωB97M-V_eV": {"adiabatic ionisation energy": 7.78, "adiabatic electron affinity": 1.34}}, {"species": "H", "name": "hydrogen atom", "spins": {"H": "doublet", "H⁺": "singlet", "H⁻": "singlet"}, "in_ωB97M-V_eV": {"adiabatic ionisation energy": 13.45, "adiabatic electron affinity": 0.76}}], "thresholds": [{"bond dissociation energy at 0 K": "HfHCl3 → HfCl3 + H", "eV": {"ωB97M-V": 3.28, "PBE0-D3(BJ)": 3.13, "r²SCAN-D4": 3.16, "B2GP-PLYP-D3(BJ)": 3.19, "CCSD(T)": 3.25}, "agreement": "They agree on its sign, and span 0.15 eV (5% of ωB97M-V's).", "of_which_eV": {"zero-point": -0.18, "spin–orbit": 0.01}}, {"dissociative ionisation": "e⁻ + HfHCl3 → HfCl3⁺ + H + 2 e⁻", "eV": {"ωB97M-V": 11.06, "PBE0-D3(BJ)": 10.88, "r²SCAN-D4": 10.94, "B2GP-PLYP-D3(BJ)": 10.94, "CCSD(T)": 11.05}, "agreement": "They agree on its sign, and span 0.18 eV (2% of ωB97M-V's).", "of_which_eV": {"zero-point": -0.17, "spin–orbit": 0.0}, "dissociation_energy_of_HfHCl3⁺_into_these_in_ωB97M-V_eV": 0.33}, {"dissociative ionisation": "e⁻ + HfHCl3 → HfCl3 + H⁺ + 2 e⁻", "eV": {"ωB97M-V": 16.73, "PBE0-D3(BJ)": 16.77, "r²SCAN-D4": 16.77, "B2GP-PLYP-D3(BJ)": 16.77, "CCSD(T)": 16.85}, "agreement": "They agree on its sign, and span 0.12 eV (1% of ωB97M-V's).", "of_which_eV": {"zero-point": -0.18, "spin–orbit": 0.01}, "dissociation_energy_of_HfHCl3⁺_into_these_in_ωB97M-V_eV": 6.01}, {"dissociative attachment": "e⁻ + HfHCl3 → HfCl3⁻ + H", "eV": {"ωB97M-V": 1.94, "PBE0-D3(BJ)": 1.93, "r²SCAN-D4": 2.06, "B2GP-PLYP-D3(BJ)": 1.86, "CCSD(T)": 1.81}, "agreement": "They agree on its sign, and span 0.25 eV (13% of ωB97M-V's).", "of_which_eV": {"zero-point": -0.2, "spin–orbit": 0.0}, "dissociation_energy_of_HfHCl3⁻_into_these_in_ωB97M-V_eV": 2.94}, {"dissociative attachment": "e⁻ + HfHCl3 → HfCl3 + H⁻", "eV": {"ωB97M-V": 2.52, "PBE0-D3(BJ)": 2.54, "r²SCAN-D4": 2.48, "B2GP-PLYP-D3(BJ)": 2.68, "CCSD(T)": 2.53}, "agreement": "They agree on its sign, and span 0.20 eV (8% of ωB97M-V's).", "of_which_eV": {"zero-point": -0.18, "spin–orbit": 0.01}, "dissociation_energy_of_HfHCl3⁻_into_these_in_ωB97M-V_eV": 3.52}, {"ion pair": "e⁻ + HfHCl3 → HfCl3⁺ + H⁻ + e⁻", "eV": {"ωB97M-V": 10.3, "PBE0-D3(BJ)": 10.3, "r²SCAN-D4": 10.26, "B2GP-PLYP-D3(BJ)": 10.44, "CCSD(T)": 10.33}, "agreement": "They agree on its sign, and span 0.18 eV (2% of ωB97M-V's).", "of_which_eV": {"zero-point": -0.17, "spin–orbit": 0.0}}]}, {"parts": [{"species": "HfHCl2", "name": "dichlorohydridohafnium", "spins": {"HfHCl2": "doublet", "HfHCl2⁺": "singlet", "HfHCl2⁻": "singlet"}, "in_ωB97M-V_eV": {"adiabatic ionisation energy": 7.57, "adiabatic electron affinity": 1.05}}, {"species": "Cl", "name": "chlorine atom", "spins": {"Cl": "doublet", "Cl⁺": "triplet", "Cl⁻": "singlet"}, "in_ωB97M-V_eV": {"adiabatic ionisation energy": 12.99, "adiabatic electron affinity": 3.59}}], "thresholds": [{"bond dissociation energy at 0 K": "HfHCl3 → HfHCl2 + Cl", "eV": {"ωB97M-V": 5.41, "PBE0-D3(BJ)": 5.35, "r²SCAN-D4": 5.42, "B2GP-PLYP-D3(BJ)": 5.43, "CCSD(T)": 5.39}, "agreement": "They agree on its sign, and span 0.08 eV (1% of ωB97M-V's).", "of_which_eV": {"zero-point": -0.09, "spin–orbit": -0.03}}, {"dissociative ionisation": "e⁻ + HfHCl3 → HfHCl2⁺ + Cl + 2 e⁻", "eV": {"ωB97M-V": 12.98, "PBE0-D3(BJ)": 12.9, "r²SCAN-D4": 13.01, "B2GP-PLYP-D3(BJ)": 12.98, "CCSD(T)": 12.97}, "agreement": "They agree on its sign, and span 0.11 eV (1% of ωB97M-V's).", "of_which_eV": {"zero-point": -0.04, "spin–orbit": -0.04}, "dissociation_energy_of_HfHCl3⁺_into_these_in_ωB97M-V_eV": 2.25}, {"dissociative ionisation": "e⁻ + HfHCl3 → HfHCl2 + Cl⁺ + 2 e⁻", "eV": {"ωB97M-V": 18.39, "PBE0-D3(BJ)": 18.33, "r²SCAN-D4": 18.45, "B2GP-PLYP-D3(BJ)": 18.31, "CCSD(T)": 18.29}, "agreement": "They agree on its sign, and span 0.16 eV (1% of ωB97M-V's).", "of_which_eV": {"zero-point": -0.09, "spin–orbit": 0.0}, "dissociation_energy_of_HfHCl3⁺_into_these_in_ωB97M-V_eV": 7.67}, {"dissociative attachment": "e⁻ + HfHCl3 → HfHCl2⁻ + Cl", "eV": {"ωB97M-V": 4.36, "PBE0-D3(BJ)": 4.34, "r²SCAN-D4": 4.38, "B2GP-PLYP-D3(BJ)": 4.37, "CCSD(T)": 4.19}, "agreement": "They agree on its sign, and span 0.19 eV (4% of ωB97M-V's).", "of_which_eV": {"zero-point": -0.14, "spin–orbit": -0.06}, "dissociation_energy_of_HfHCl3⁻_into_these_in_ωB97M-V_eV": 5.36}, {"dissociative attachment": "e⁻ + HfHCl3 → HfHCl2 + Cl⁻", "eV": {"ωB97M-V": 1.82, "PBE0-D3(BJ)": 1.83, "r²SCAN-D4": 1.85, "B2GP-PLYP-D3(BJ)": 1.92, "CCSD(T)": 1.86}, "agreement": "They agree on its sign, and span 0.10 eV (5% of ωB97M-V's).", "of_which_eV": {"zero-point": -0.09, "spin–orbit": 0.01}, "dissociation_energy_of_HfHCl3⁻_into_these_in_ωB97M-V_eV": 2.82}, {"ion pair": "e⁻ + HfHCl3 → HfHCl2⁺ + Cl⁻ + e⁻", "eV": {"ωB97M-V": 9.39, "PBE0-D3(BJ)": 9.38, "r²SCAN-D4": 9.44, "B2GP-PLYP-D3(BJ)": 9.48, "CCSD(T)": 9.45}, "agreement": "They agree on its sign, and span 0.10 eV (1% of ωB97M-V's).", "of_which_eV": {"zero-point": -0.04, "spin–orbit": 0.0}}]}], "notes": ["In ωB97M-V the lowest dissociative ionisation here is e⁻ + HfHCl3 → HfCl3⁺ + H + 2 e⁻, at 11.06 eV. It's the lowest in the other methods too.", "In ωB97M-V the lowest dissociative attachment here is e⁻ + HfHCl3 → HfHCl2 + Cl⁻, at 1.82 eV. Another is lower in B2GP-PLYP-D3(BJ) and CCSD(T)."]}, "structures": [{"species": "HfHCl3", "spin": "singlet", "in_ωB97X-D3(BJ)": {"parts": [{"part": "Hf", "count": 1, "Hirshfeld_charge_e": 0.66}, {"part": "H", "count": 1, "distances_Å": {"Hf–H": 1.825}, "Hirshfeld_charge_e": -0.16}, {"part": "Cl", "count": 3, "distances_Å": {"Hf–Cl": 2.317}, "Hirshfeld_charge_e": -0.17}], "angles_degrees": {"Cl–Hf–Cl": [113], "Cl–Hf–H": [106]}, "zero_point_energy_eV": 0.269, "harmonic_wavenumbers_cm⁻¹": "92 95 97 391 391 393 536 538 1813", "atoms_Å": "Hf 0.000 0.000 0.000; H 1.328 -0.997 -0.756; Cl 0.827 2.160 0.136; Cl -0.394 -0.946 2.078; Cl -1.816 -0.187 -1.427"}}, {"species": "HfHCl3⁺", "spin": "doublet", "⟨S²⟩_in_ωB97M-V": 0.75, "starts_relaxed": {"by the learned potential": 22, "by DFT": 10}, "in_ωB97X-D3(BJ)": {"parts": [{"part": "Hf", "count": 1, "Hirshfeld_charge_e": 0.93, "Hirshfeld_spin": 0.34}, {"part": "H", "count": 1, "distances_Å": {"Hf–H": 1.973}, "Hirshfeld_charge_e": 0.07, "Hirshfeld_spin": 0.3}, {"part": "Cl", "count": 2, "distances_Å": {"Hf–Cl": 2.264}, "Hirshfeld_charge_e": -0.04, "Hirshfeld_spin": 0.0}, {"part": "Cl", "count": 1, "distances_Å": {"Hf–Cl": 2.365}, "Hirshfeld_charge_e": 0.08, "Hirshfeld_spin": 0.36}], "angles_degrees": {"Cl–Hf–Cl": [118, 121], "Cl–Hf–H": [49, 107, 108]}, "zero_point_energy_eV": 0.237, "harmonic_wavenumbers_cm⁻¹": "30 80 94 328 382 442 456 649 1368", "atoms_Å": "Hf 0.000 0.000 0.000; H 1.205 -0.901 -1.276; Cl 0.661 2.160 0.147; Cl -0.032 -1.234 1.898; Cl -0.420 -1.000 -2.102"}}, {"species": "HfHCl3⁻", "spin": "doublet", "⟨S²⟩_in_ωB97M-V": 0.75, "starts_relaxed": {"by the learned potential": 22, "by DFT": 10}, "in_ωB97X-D3(BJ)": {"parts": [{"part": "Hf", "count": 1, "Hirshfeld_charge_e": 0.27, "Hirshfeld_spin": 0.87}, {"part": "H", "count": 1, "distances_Å": {"Hf–H": 1.884}, "Hirshfeld_charge_e": -0.24, "Hirshfeld_spin": 0.02}, {"part": "Cl", "count": 3, "distances_Å": {"Hf–Cl": 2.422}, "Hirshfeld_charge_e": -0.34, "Hirshfeld_spin": 0.04}], "angles_degrees": {"Cl–Hf–Cl": [101, 142], "Cl–Hf–H": [93, 133]}, "zero_point_energy_eV": 0.229, "harmonic_wavenumbers_cm⁻¹": "61 84 94 301 316 317 391 530 1595", "atoms_Å": "Hf 0.000 0.000 0.000; H -1.718 0.767 -0.106; Cl 1.122 2.119 -0.338; Cl 1.262 -1.444 -1.491; Cl -0.647 -1.565 1.731"}}], "run_times": ["ωB97X-D3(BJ) relaxations of a neutral species, with its vibrations, and its single points in four functionals and with spin–orbit coupling, and its ions at that structure, its Hartree–Fock orbitals and its dipole in small fields, in PySCF, 5 runs (1 to 5 atoms): 6 to 545 s each on 4 vCPUs (AMD EPYC).", "CCSD(T) in a quadruple-zeta basis, in PySCF, 12 runs (4 to 5 atoms): 78 to 1,012 s each on 16 vCPUs (AMD EPYC, Intel Xeon).", "search over the ions' shapes, conformers and spins, with the learned potential OrbMol-v2, 3 runs (4 to 5 atoms): 16 to 24 s each on 4 vCPUs (AMD EPYC).", "ωB97X-D3(BJ) relaxations of a cation, with its vibrations, and its single points in four functionals and with spin–orbit coupling, in PySCF, 5 runs (1 to 5 atoms): 4 to 1,008 s each on 4 vCPUs (AMD EPYC).", "ωB97X-D3(BJ) relaxations of an anion, with its vibrations, and its single points in four functionals and with spin–orbit coupling, in PySCF, 5 runs (1 to 5 atoms): 4 to 726 s each on 4 vCPUs (AMD EPYC).", "CCSD(T) in a quadruple-zeta basis, in PySCF, 6 runs (1 atoms): 4 to 10 s each on 4 vCPUs (AMD EPYC).", "CCSD(T) in a quadruple-zeta basis, in PySCF, 6 runs (4 atoms): 103 to 240 s each on 8 vCPUs (AMD EPYC, Intel Xeon)."]}